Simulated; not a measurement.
{"formula": "UFe5Sn", "space_group": "Pnma", "property": "band gap", "method": {"name": "HSE06, without phonons or spin–orbit coupling", "program": "dft", "known_error": "In our tests HSE06 closed several narrow gaps, of up to 0.3 eV, and an optical one of 0.75 eV. A zero can also be false where the real crystal has a lower symmetry."}, "notes": ["The remaining notes are on the crystal's structure and ground state.", "r²SCAN puts the magnetic metals Cr, Fe and Co too low in energy beside many of their compounds, so one that has been made can seem unstable, most of all where that element is among its competing phases.", "A partly filled 5f shell has several states in r²SCAN, and a calculation can end in one that is up to 0.1 eV per atom above the lowest, with another gap and another ranking of the magnetic orders. In our tests, r²SCAN's volumes for metals with moments on uranium ran from 4% too small to 7% too large.", "DFT can miss strong correlation in the 5f bands of uranium, so the real states at the Fermi level may be quite different.", "r²SCAN can give a metal moments that are too large, or that the real one lacks, and can choose the wrong order."], "caution": "The crystal's structure or ground state is in some doubt; see the notes after the results.", "values": {"band_gap_eV": 0.0}, "structure": {"cell": {"a": 8.065, "b": 5.019, "c": 10.62}, "sites": [["U", "4c", 0.2532, 0.25, 0.06], ["Fe", "4c", 0.071, 0.25, 0.6108], ["Fe", "4c", 0.3143, 0.25, 0.7525], ["Fe", "4c", 0.4123, 0.25, 0.5194], ["Fe", "8d", 0.0634, 0.4999, 0.8153], ["Sn", "4c", 0.1401, 0.25, 0.3606]], "relaxed_in": "r²SCAN", "starting_structure": "a calculated one from the Materials Project"}, "ground_state": {"method": "r²SCAN", "program": "dft", "energy_above_hull_meV_per_atom": 55, "band_gap_eV": 0.0, "band_gap_with_spin_orbit_eV": 0.0, "magnetic_order": "ferrimagnetic"}, "notes_on_the_results": {"notes": ["Neither spin has a gap at the Fermi level in HSE06.", "The remaining notes are on the crystal's structure and ground state.", "The ground state's moments on uranium are the spins alone, without the orbital moments that spin–orbit coupling brings. The real moments on uranium, and their order, may be quite different, and in many such metals they vanish."]}, "run_times": {"this_property": ["HSE06 single point with band energies, 2 runs (28 atoms, 32 k-points, bands at 6 k-points, spin-polarised): 19 min to 1.7 h each on 32 vCPUs.", "PBEsol+U single point (28 atoms, 8 k-points, spin-polarised): 2.8 min on 16 vCPUs (AMD EPYC).", "PBEsol+U single point, 2 runs (28 atoms, 8 k-points, spin-polarised): 66 s to 1.8 min each on 4 vCPUs (Intel Xeon).", "PBEsol+U search for the lowest filling of the orbitals (28 atoms, 8 k-points, spin-polarised, light settings): 1.8 min on 4 vCPUs (AMD EPYC).", "HSE06 single point with band energies, with its SCF unconverged, 5 runs (28 atoms, 32 k-points, bands at 6 k-points, spin-polarised): 6.8 to 14 min each on 32 vCPUs, summing to 51 min.", "Together these used 93 vCPU-hours."]}}